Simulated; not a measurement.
{"formula": "Ag3Au4", "space_group": "I4/mmm", "property": "Mössbauer parameters", "of": {"nucleus": "197Au"}, "method": {"name": "r²SCAN", "program": "dft", "known_error": "Those of linear gold(I) were 11 to 38% too small, and those of square-planar gold(III) up to 1.9 mm/s off, most of all where the measured one is near zero."}, "notes": ["Spin–orbit coupling is left out, which can move the gradients at and beside Au. In our tests it moved some heavy elements' by next to nothing, and Bi's in Bi₂Se₃ by over half."], "caution": "Some of these results are doubtful; see the notes after them.", "values": {"sites": {"Au1": {"isomer_shift_mm_per_s": null, "quadrupole_splitting_mm_per_s": -0.22}, "Au2": {"isomer_shift_mm_per_s": null, "quadrupole_splitting_mm_per_s": -0.38, "Vzz_1e21_V_per_m2": -3.61, "asymmetry": 0, "Vzz_axis": "along c (along its bonds to Ag and Au)"}}}, "structure": {"cell": {"a": 3.468, "c": 20.497}, "sites": [["Ag", "2a", 0, 0, 0], ["Ag", "4e", 0, 0, 0.2859], ["Au", "4e", 0, 0, 0.1433], ["Au", "4e", 0, 0, 0.4287]], "relaxed_in": "r²SCAN", "starting_structure": "a calculated one from the Alexandria database"}, "ground_state": {"method": "r²SCAN", "program": "dft", "energy_above_hull_meV_per_atom": 43, "magnetic_order": "none"}, "notes_on_the_results": {"notes": ["The parameters are for atoms at rest. Velocities are for the γ ray of 77.3 keV. The splitting has the sign of eQVzz, for the ground level's tabulated quadrupole moment Q of +547 mb (Stone, IAEA, INDC(NDS)-0833, 2021). A site's number counts its element's sites in the structure's order.", "At Au1 the isomer shift comes out as +0.59 mm/s.", "At Au1, a coarser mesh of k-points changes the quadrupole splitting by 0.06 mm/s.", "So its gradient, in 10²¹ V/m², isn't given as a value: Vzz = −2.06 along c (towards a neighbouring Ag) and η = 0.", "At Au2 the isomer shift comes out as +0.32 mm/s.", "At Au2, a coarser mesh of k-points changes the quadrupole splitting by 0.04 mm/s.", "By Löwdin's projections in the DFT code, Au1's d orbitals hold 9.80 electrons, and dxy + dx²−y² − (dxz + dyz)/2 − dz² is 0.00, with z along the axis of Vzz; Au2's d orbitals hold 9.80 electrons, and dxy + dx²−y² − (dxz + dyz)/2 − dz² is +0.01, with z along the axis of Vzz. These counts move charge from anions to cations, so they compare only between sites with like neighbours, and to about 0.03 electron. A positive imbalance makes Vzz more positive, but uneven p orbitals, which aren't counted, often outweigh it.", "The isomer shift is against a source in Pt, from the density at the nucleus by a straight line that is fitted to the measured shifts of 12 sites. It misses those by nearly a fifth of their range, so the shift isn't given as a value.", "The remaining notes are on the crystal's structure and ground state.", "Another structure of this formula, one from Alexandria in space group Immm, lies 41 meV per atom below the crystal."]}, "run_times": {"this_property": ["r²SCAN single point with electric field gradients (7 atoms, 3,200 k-points): 85 s on 4 vCPUs (Intel Xeon).", "r²SCAN single point with electric field gradients on a coarser k-mesh as a check (7 atoms, 1,600 k-points): 26 s on 4 vCPUs (Intel Xeon).", "r²SCAN single point (7 atoms, 800 k-points): 12 s on 4 vCPUs (AMD EPYC).", "Together these used 8.2 vCPU-minutes."]}}